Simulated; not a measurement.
{"formula": "YIr3B4", "space_group": "P6_3/m", "property": "Mössbauer parameters", "of": {"nucleus": "193Ir"}, "method": {"name": "r²SCAN", "program": "dft", "known_error": "These runs use's own PAW data, which differ from the ground state's."}, "notes": ["Spin–orbit coupling is left out, which can move the gradients at and beside Ir. In our tests it moved some heavy elements' by next to nothing, and Bi's in Bi₂Se₃ by over half."], "structure": {"cell": {"a": 7.7, "c": 3.527}, "sites": [["Y", "2c", "1/3", "2/3", 0.25], ["Ir", "6h", 0.3256, 0.0712, 0.25], ["B", "2b", 0, 0, 0], ["B", "6h", 0.4455, 0.3952, 0.25]], "relaxed_in": "r²SCAN", "starting_structure": "a guess, made by putting other elements into another crystal's structure, and relaxing or resizing it with learned potentials"}, "values": {"sites": {"Ir": {"isomer_shift_mm_per_s": 0.18, "quadrupole_splitting_mm_per_s": 2.43, "Vzz_1e21_V_per_m2": 15.3, "asymmetry": 0.44, "Vzz_axis": "along c"}}}, "ground_state": {"method": "r²SCAN", "program": "dft", "energy_above_hull_meV_per_atom": 90, "magnetic_order": "none"}, "notes_on_the_results": {"notes": ["The parameters are for atoms at rest. Velocities are for the γ ray of 73 keV. The splitting has the sign of eQVzz, for the ground level's tabulated quadrupole moment Q of +751 mb (Stone, IAEA, INDC(NDS)-0833, 2021).", "By Löwdin's projections in the DFT code, Ir's d orbitals hold 7.79 electrons, and dxy + dx²−y² − (dxz + dyz)/2 − dz² is −0.04, with z along the axis of Vzz. These counts move charge from anions to cations, so they compare only between sites with like neighbours, and to about 0.03 electron. A positive imbalance makes Vzz more positive, but uneven p orbitals, which aren't counted, often outweigh it.", "The isomer shift is against Ir metal, from the density at the nucleus by a straight line that is fitted to the measured shifts of 7 sites. So few sites make the known error itself unsure, and five of them are complex ions, which we calculated in salts of our own choice."]}, "run_times": {"this_property": ["r²SCAN single point with electric field gradients (16 atoms, 1,350 k-points): 1.8 min on 4 vCPUs (Intel Xeon).", "r²SCAN single point with electric field gradients on a coarser k-mesh as a check (16 atoms, 686 k-points): 37 s on 4 vCPUs (Intel Xeon).", "r²SCAN single point (16 atoms, 686 k-points): 11 s on 16 vCPUs (AMD EPYC).", "Together these used 13 vCPU-minutes."]}}